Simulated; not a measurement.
{"formula": "Cs2CuMoS4", "space_group": "Fddd", "property": "relaxed structure and formation energy", "method": {"name": "r²SCAN+rVV10", "program": "dft"}, "notes": ["A learned potential took the relaxation's first steps, and DFT finished it. No distortion of lower symmetry was looked for, except any that an order of spins or orbitals brings, so the crystal may be unstable against one.", "The hull is built from a list of measured and predicted phases of these elements, in the same method. Most of those were relaxed by a learned potential and then loosely by DFT, which in a few left the potential's cell as it was.", "In our tests the cohesive energies of 22 transition metals missed by 0.4 eV per atom on average, and a compound carries its elements' errors in proportion.", "The formation energy is relative to bcc Cs, fcc Cu, bcc Mo and orthorhombic S₈.", "Our list of phases has no other structure of this formula, so none was compared.", "Its gap is called direct or indirect in the zone of the magnetic cell, which is twice as large as the crystal's primitive cell and folds its bands.", "r²SCAN+rVV10 can choose the wrong magnetic order, or give one to a crystal that really has none."], "caution": "Some of these results are doubtful; see the notes after them.", "values": {"formation_energy_eV_per_atom": -1.03, "energy_above_hull_meV_per_atom": 11, "cohesive_energy_eV_per_atom": 4.03, "band_gap_eV": 0.18, "gap_is_direct": false, "least_direct_gap_eV": 0.31, "density_g_per_cm3": 3.9, "volume_Å3_per_atom": 29.43, "magnetic_order": "antiferromagnetic", "kind_of_order_is_decided_in_this_method": true, "net_moment_μB_per_formula_unit": 0.0, "dimensions_of_bonding": 3, "is_polar": false, "nearest_neighbours_Å": {"Mo–S": 2.26, "Cu–S": 2.3, "Cs–S": 3.54}, "neighbours": {"Cs": "8 S at 3.54 to 3.74 Å", "Cu": "4 S at 2.30 Å and 2 Mo at 2.76 Å [CuS₄ tetrahedron, angles 104 to 113°]", "Mo": "4 S at 2.26 Å and 2 Cu at 2.76 Å [MoS₄ tetrahedron]", "S": "1 Mo at 2.26 Å, 1 Cu at 2.30 Å (Mo–S–Cu 74°) and 4 Cs at 3.54 to 3.74 Å"}, "lowest_mixture_of_other_formulas": [{"formula": "Cs2MoS4", "space_group": "Pnma", "share_of_atoms": 0.438, "formation_energy_eV_per_atom": -1.189, "structure_is_from": "the Materials Project"}, {"formula": "CsCuS", "space_group": "Cmcm", "share_of_atoms": 0.375, "formation_energy_eV_per_atom": -0.892, "structure_is_from": "Alexandria"}, {"formula": "MoS2", "space_group": "P6_3/mmc", "share_of_atoms": 0.188, "formation_energy_eV_per_atom": -0.991, "structure_is_from": "the Materials Project"}], "energy_above_that_mixture_meV_per_atom": 11}, "structure": {"origin_choice": 2, "cell": {"a": 5.512, "b": 14.066, "c": 24.296}, "sites": [["Cs", "16g", 0.125, 0.125, 0.4467], ["Cu", "8a", 0.125, 0.125, 0.125], ["Mo", "8b", 0.125, 0.125, 0.625], ["S", "32h", 0.1188, 0.2829, 0.9272]], "relaxed_in": "r²SCAN+rVV10", "before_relaxation": {"source": "a calculated one, made by putting other elements into a structure from the Materials Project or the Crystallography Open Database and relaxing it with the learned potential PET-OMat", "space_group": "Fddd", "origin_choice": 2, "cell": {"a": 5.591, "b": 14.353, "c": 25.067}, "sites": [["Cs", "16g", 0.125, 0.125, 0.4478], ["Cu", "8a", 0.125, 0.125, 0.125], ["Mo", "8b", 0.125, 0.125, 0.625], ["S", "32h", 0.1153, 0.2848, 0.926]]}}, "notes_on_the_results": {"notes": ["Through its 4 S, Cu shares edges with 2 Mo. Through its 4 S, Mo shares edges with 2 Cu. That count leaves out Cs.", "Calculated moments can open a gap as narrow as this crystal's in one that is really a metal, as r²SCAN's do in TaSe₂, though a real gap may also be wider."], "on_the_method": {"known_error": "On compounds with a large volume per atom in our tests, it missed measured formation enthalpies by 0.06 eV per atom and volumes by 1.7% on average. Its competing phases and elements may have used any of our builds. Put on one zero, their energies agreed within 0.13 meV per atom in nine of ten, but about one magnetic run in fifty ended in another state."}}, "run_times": {"relaxation_and_ground_state": ["The learned potential PET-MAD, first guess at the structure, which DFT may not use (16 atoms): 18 s on 4 vCPUs (AMD EPYC).", "r²SCAN+rVV10 single point (16 atoms, 20 k-points, spin-polarised): 16 s on 4 vCPUs (Intel Xeon).", "r²SCAN+rVV10 single point, 10 runs: from 13 s (16 atoms, 160 k-points, light settings) to 3.2 min (32 atoms, 120 k-points, spin-polarised) on 16 vCPUs (Intel Xeon), summing to 9.8 min.", "r²SCAN+rVV10 relaxation (16 atoms, 80 k-points, spin-polarised, 6 steps): 36 s on 16 vCPUs (Intel Xeon).", "r²SCAN+rVV10 single point with band energies, 2 runs (32 atoms, 120 k-points, spin-polarised): 2.4 min (bands at 69 k-points) and 3.6 min (bands at 14 k-points) on 16 vCPUs.", "Together these used 4.4 vCPU-hours."]}}